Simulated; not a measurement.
{"formula": "Ca4N2S", "space_group": "Cmcm", "property": "Bader charges", "method": {"name": "r²SCAN, with Bader's analysis of the density", "program": "our DFT code", "known_error": "In our tests on over 100 crystals, our DFT code's and VASP's mean charges of an element differed by 0.01 e in the median, and by about 0.3 e at most, in perchlorates, where our DFT code's match a calculation with all the electrons."}, "notes": ["Sites are numbered by element in the order of the structure's list, and are given only where an element's atoms differ by 0.05 e or more.", "A Bader charge is not an oxidation state: in a salt it's usually smaller, and in an alloy it also counts how the atoms share the space.", "Our own script averages the atoms' charges, and gives any maximum of the density on a bond between two like atoms of a non-metal or metalloid to those atoms.", "The remaining notes are on the crystal's structure and ground state.", "The gap in r²SCAN is typically 20 to 30% too narrow, by our tests."], "structure": {"cell": {"a": 3.667, "b": 12.106, "c": 11.931}, "sites": [["Ca", "4a", 0, 0, 0], ["Ca", "4c", 0, 0.4439, 0.25], ["Ca", "8f", 0, 0.2642, 0.604], ["N", "8f", 0, 0.3639, 0.069], ["S", "4c", 0, 0.1111, 0.25]], "relaxed_in": "r²SCAN", "starting_structure": "a calculated one from the Alexandria database"}, "values": {"mean_charges_e": {"Ca": 1.41, "N": -2.04, "S": -1.56}, "charges_of_unlike_sites_e": {"Ca1": 1.47, "Ca2": 1.39, "Ca3": 1.39}, "mean_basin_volumes_Å3": {"Ca": 13.9, "N": 22.3, "S": 32.3}}, "ground_state": {"method": "r²SCAN", "program": "our DFT code", "energy_above_hull_meV_per_atom": 17, "magnetic_order": "none"}, "run_times": {"this_property": ["Our DFT code, r²SCAN single point with Bader charges (14 atoms, 180 k-points): 17 s on 4 vCPUs (AMD EPYC)."]}}